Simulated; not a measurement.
{"material": "amorphous InGaZnO₄", "defect": "Na in place of Zn", "method": "These results are calculated by density functional theory, in the hybrid HSE06 unless a key names another functional. The film is modelled by 6 periodic cells, with no surface, which were chosen from 8 for a low energy and a wide gap. First the learned potential PET-MAD-S 1.6 quenched them from the melt at about 60 K/ps, with springs to keep hot anions from pairing. r²SCAN then aged each by keeping whichever of over 100 local disturbances lowered it, and r²SCAN+rVV10 relaxed it to zero stress. Plain r²SCAN then relaxed its atoms once more. Each site is a random Zn atom of a cell. The film only relaxes about the defect, and isn't melted or annealed with it, so an impurity that was there during growth may be bonded otherwise. Our plane-wave PAW DFT code relaxed each charge at fixed volume and spin, first in r²SCAN (500 eV) from distorted starts and from the neighbouring charges' structures, and then in HSE06 (450 eV) from the best of those, at the k-point (¼, ¼, ¼), with Γ too for the band edges. Spin–orbit coupling and zero-point motion are left out. Charged cells have Kumagai and Oba's correction, and vertical levels that of Gake et al., both in our own code, with the film's dielectric constants from perturbation theory in r²SCAN, at Γ in one to three of its cells.", "known_error": "In our tests, mostly on vacancies, H and main-group guests in oxides and nitrides, a site's thermodynamic level in HSE06 moved by 0.05 eV in VASP at the same structures (root mean square), by 0.2 in a cell four times as large, and by 0.2 with 60% more starts, which moved a mean of six sites by 0.1. Most hardly moved, and a few by 1 eV or more. Those starts moved HSE06's vertical levels by 0.4 eV, and formation energies in both HSE06 and r²SCAN by 0.2, apart from two sites in Si₃N₄. Where we compared them, HSE06's gaps of such cells lay from about 1.5 eV under measured ones (SiO₂ and AlN) to about 1 over (Nb₂O₅), so whether a level near an edge is in a real film's gap isn't settled.", "check_against_measurements": "In HSE06, eleven vertical levels in amorphous oxides were 0.9 eV from measured absorption, photoemission and detrapping energies (root mean square), which misses our bar of 0.6, though an absorption also has the attraction that these leave out. The error in a change was 1.2 eV, against 2.1 for predicting none. HSE06's thermodynamic levels in two silicate glasses failed against redox potentials in melts: under 80% of pairs were in order, and changes were worse than predicting none. A melt compensates each charge and these cells don't, and the errors follow the defect's charge, by about 1 eV for each unit.", "definitions": "A level is the Fermi level at which two relaxed charges are equal in energy, whatever barrier lies between them. A vertical level keeps the atoms of its first charge, and has no attraction between electron and hole. Each method's edges are its own highest filled and lowest empty levels of the same cell with nothing added. They can be tail states, and they and the film's own traps can lie on the miscoordinated atoms that a fast quench leaves. U is the level at which a charge gains an electron less that at which it loses one. It is given only at sites where every carrier is on or beside the defect, and the spin on the Na changes in both steps with no bond between anions made or broken, so its mean needn't be the difference of the mean levels. A carrier counts as spread if under about half of it lies in a sphere of 15 atoms' volume. So small a cell can't hold a shallow, hydrogen-like state. A state with no unpaired electron is spin-restricted. Each method has its own state of each charge, which is the lowest that it found, except that one with a spread carrier has to be 0.7 eV lower to count, and one with a carrier trapped elsewhere 0.5 eV. Charges that weren't tried can be lower, as the film itself can trap further carriers. A bond is any contact within 0.45 Å of the covalent radii's sum that no third atom bridges at over 80°. Formation energies have the Fermi level at the method's own valence edge, and exchange atoms with bcc Na and hcp Zn. They leave out what the glass itself gained, where undoing the defect shows a gain. If the Na held all the change, its formal valence would be the charge plus 2. An atom's spin or share is that in its Voronoi cell.", "charges_tried": ["0", "−1"], "site": "5 of 6", "place_angstrom": [7.26, 0.97, 6.08], "bonds_of_the_Zn_that_was_there_in_r2scan": "O at 1.98, O at 2.00, O at 2.05, O at 2.17, O at 2.32 Å", "the_host_cells_atoms_by_number_of_bonds_in_r2scan": {"Ga": {"4": 8, "5": 6, "6": 1}, "In": {"5": 9, "6": 6}, "O": {"3": 26, "4": 33, "5": 1}, "Zn": {"4": 9, "5": 6}}, "structure_before_relaxing_made_from_the_r2scan_host": {"lattice_angstrom": [[10.6, -0.059, 0.395], [-0.066, 11.175, 0.141], [0.393, 0.138, 10.858]], "positions_angstrom": {"Ga1": [1.38, 1.58, 4.5], "Ga2": [7.53, 7.0, 7.79], "Ga3": [9.62, 3.79, 11.62], "Ga4": [6.83, 8.03, 1.94], "Ga5": [9.24, 5.79, 5.77], "Ga6": [1.79, 3.6, 10.09], "Ga7": [7.7, 9.01, 9.91], "Ga8": [8.9, 9.95, 2.84], "Ga9": [10.63, 9.94, 10.48], "Ga10": [6.16, 10.02, 4.34], "Ga11": [10.18, 0.3, 7.82], "Ga12": [4.55, 5.73, 8.02], "Ga13": [0.6, 0.94, 1.08], "Ga14": [3.79, 7.86, 2.95], "Ga15": [2.96, 10.73, 3.1], "In16": [4.74, 8.88, 8.29], "In17": [4.04, 1.18, 6.01], "In18": [5.61, 6.95, 5.17], "In19": [6.97, 5.19, 2.85], "In20": [2.23, 6.42, 6.03], "In21": [8.05, 1.34, 9.71], "In22": [6.56, 4.03, 5.97], "In23": [4.73, 2.64, 8.94], "In24": [10.04, 5.07, 8.82], "In25": [2.7, 0.05, 8.93], "In26": [8.59, 1.82, 3.44], "In27": [10.65, 8.45, 7.77], "In28": [0.81, 7.82, 3.64], "In29": [9.82, 7.12, 0.9], "In30": [0.23, 4.5, 3.02], "O31": [0.6, 2.84, 11.37], "O32": [8.21, 6.08, 9.19], "O33": [2.21, 4.14, 2.46], "O34": [0.51, 6.43, 2.05], "O35": [2.48, 11.25, 4.87], "O36": [0.88, 3.6, 8.49], "O37": [1.32, 8.24, 10.39], "O38": [10.33, 5.34, 10.89], "O39": [8.12, 6.76, 2.06], "O40": [5.58, 7.15, 3.04], "O41": [2.74, 2.77, 5.14], "O42": [0.54, 1.57, 6.31], "O43": [2.83, 6.67, 3.99], "O44": [5.39, 4.55, 9.18], "O45": [3.86, 10.44, 7.25], "O46": [8.47, 1.33, 7.61], "O47": [1.84, 1.09, 2.49], "O48": [6.68, 8.7, 5.5], "O49": [3.15, 2.37, 10.46], "O50": [8.86, 3.96, 2.55], "O51": [7.97, 11.05, 4.67], "O52": [1.2, -0.35, -0.07], "O53": [6.78, 8.56, 8.34], "O54": [3.13, 1.77, 7.86], "O55": [9.65, 8.81, 4.06], "O56": [5.58, 0.54, 4.77], "O57": [8.51, 3.34, 10.25], "O58": [6.19, 5.92, 7.02], "O59": [2.16, 9.14, 2.52], "O60": [5.65, 2.38, 6.96], "O61": [4.06, 10.01, 10.06], "O62": [4.07, 7.58, 6.56], "O63": [4.29, 9.35, 4.07], "O64": [10.51, 2.56, 4.36], "O65": [3.48, 7.29, 1.2], "O66": [7.12, 10.67, 10.28], "O67": [7.86, 2.65, 5.19], "O68": [10.95, 5.73, 5.14], "O69": [5.98, 4.92, 0.96], "O70": [9.68, 0.44, 2.34], "O71": [9.35, 9.18, 1.2], "O72": [4.34, 11.2, 1.99], "O73": [1.4, 8.38, 5.66], "O74": [4.21, 7.08, 9.25], "O75": [0.95, 6.62, 7.83], "O76": [9.0, 7.33, 6.73], "O77": [7.11, 1.85, 1.99], "O78": [5.32, 4.84, 4.45], "O79": [6.61, 8.07, 11.09], "O80": [1.01, 10.21, 8.31], "O81": [9.51, 10.02, 7.08], "O82": [9.87, 11.61, 9.85], "O83": [7.02, 9.69, 2.68], "O84": [9.47, 8.56, 9.65], "O85": [2.6, 5.19, 10.42], "O86": [4.55, 2.83, 2.53], "O87": [6.02, 1.85, 10.33], "O88": [9.13, 4.42, 7.02], "O89": [7.72, 5.6, 4.8], "O90": [3.25, 4.88, 7.04], "Zn91": [2.38, 8.95, 0.52], "Zn92": [7.14, 4.77, 10.0], "Zn93": [3.66, 4.05, 3.83], "Zn94": [3.07, 9.4, 5.75], "Zn95": [8.57, 9.28, 5.63], "Zn96": [1.99, 3.18, 6.99], "Zn97": [5.28, 6.62, 10.97], "Zn98": [5.12, -0.26, 0.12], "Zn99": [5.55, 1.21, 2.92], "Zn100": [2.28, 5.76, 1.36], "Zn101": [5.82, 2.95, 1.01], "Zn102": [2.97, 2.49, 1.53], "Zn103": [9.54, 2.65, 6.36], "Zn104": [2.14, 6.77, 9.43], "Na105": [7.26, 0.97, 6.08]}}, "gap_in_hse06_ev": 2.5, "gap_in_r2scan_ev": 1.34, "levels": [{"charges": "0/−1", "above_valence_edge_in_hse06_ev": 0.83, "below_conduction_edge_in_hse06_ev": 1.68, "above_valence_edge_in_r2scan_ev": 0.06, "notes_on_hse06": ["Here the spin changes on the atoms beside the Na, and hardly on the Na itself."]}], "vertical_levels": [{"from_charge": "0", "to_charge": "−1", "above_valence_edge_in_hse06_ev": 2.46, "below_conduction_edge_in_hse06_ev": 0.05}], "states_in_hse06": [{"charge": "0", "unpaired_electrons": 1, "carriers": "on or beside the defect", "lowest_of_the_charges_tried_at_fermi_levels": "below 0.83 eV", "formation_energy_in_r2scan_ev": 0.83, "bonds_of_the_added_Na": "O at 2.18, O at 2.35, O at 2.35, O at 2.35, O at 2.47 Å", "atoms_with_most_spin": [{"atom": "O51", "spin": 0.9, "from_the_added_atom_angstrom": 2.3, "bonds": "Ga at 2.17, Zn at 2.19, In at 2.31, Na at 2.35 Å"}], "other_minima": [{"uncorrected_energy_over_this_in_hse06_ev": 0.17, "unpaired_electrons": 1}, {"uncorrected_energy_over_this_in_hse06_ev": 0.43, "unpaired_electrons": 1}], "unpaired_electrons_tried_in_either_method": [1], "starts": {"HSE06": 3, "r²SCAN": 9}, "largest_force_ev_per_angstrom": 0.031, "relaxed_positions_of_atoms_that_moved_over_0.15_angstrom": {"Ga10": [5.9, 9.84, 4.3], "In21": [8.12, 1.34, 9.85], "O46": [8.66, 1.49, 7.85], "O51": [8.26, 11.06, 4.6], "O56": [5.66, 0.41, 4.68], "O63": [4.14, 9.27, 4.09], "O72": [4.38, 11.02, 1.99], "Na105": [7.25, 0.72, 6.38]}}, {"charge": "−1", "unpaired_electrons": 0, "lowest_of_the_charges_tried_at_fermi_levels": "above 0.83 eV", "formation_energy_in_r2scan_ev": 0.88, "correction_included_in_hse06_ev": 0.14, "bonds_of_the_added_Na": "O at 2.21, O at 2.30, O at 2.36, O at 2.41, O at 2.51 Å", "unpaired_electrons_tried_in_either_method": [0], "starts": {"HSE06": 1, "r²SCAN": 8}, "largest_force_ev_per_angstrom": 0.019, "relaxed_positions_of_atoms_that_moved_over_0.15_angstrom": {"Ga4": [6.79, 7.85, 1.95], "In19": [7.03, 4.86, 2.84], "In21": [8.13, 1.33, 9.84], "O39": [8.06, 6.58, 2.07], "O46": [8.64, 1.47, 7.86], "O47": [1.75, 1.0, 2.4], "O50": [9.09, 3.97, 2.58], "O51": [7.99, 11.0, 4.35], "O57": [8.47, 3.3, 10.5], "O67": [7.97, 2.64, 5.31], "O70": [9.46, 0.55, 2.08], "O77": [6.95, 2.58, 2.5], "O83": [6.93, 9.56, 2.57], "O86": [4.36, 2.83, 2.46], "Zn99": [5.47, 1.39, 3.03], "Zn101": [5.63, 2.98, 0.99], "Zn102": [2.76, 2.49, 1.54], "Zn103": [9.51, 2.65, 6.52], "Na105": [7.25, 0.7, 6.31]}}]}